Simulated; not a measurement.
{"formula": "VCrAlC", "space_group": "R3m", "property": "plasma frequency and Fermi velocity", "method": {"name": "r²SCAN", "program": "The DFT code and BoltzTraP2 26.3.1", "known_error": "In our tests on 28 metals, its plasma frequencies missed the measured ones by 13% in the median and were mostly too high, most of all in the magnets Fe and FeSn, at 1.7 and 2.6 times the measured."}, "notes": ["BoltzTraP2 interpolated the bands from 792 irreducible k-points. The sums over the Fermi surface are at 300 K, without spin–orbit coupling, averaged over magnetic domains. The plasma frequency is Drude's, unscreened. All electrons are taken to have one mean free path λ, which isn't calculated. Correlations that make electrons heavier are left out.", "These are the figures of the magnetic order that is given, and can change much with that order.", "The remaining notes are on the crystal's structure and ground state.", "r²SCAN puts the magnetic metals Cr, Fe and Co too low in energy beside many of their compounds, so one that has been made can seem unstable, most of all where that element is among its competing phases.", "r²SCAN can give a metal moments that are too large, or that the real one lacks, and can choose the wrong order."], "caution": "The crystal's structure or ground state is in some doubt; see the notes after the results.", "structure": {"cell": {"a": 2.872, "c": 19.549}, "sites": [["V", "3a", 0, 0, 0], ["Cr", "3a", 0, 0, 0.2202], ["Al", "3a", 0, 0, 0.444], ["C", "3a", 0, 0, 0.6091]], "relaxed_in": "r²SCAN", "starting_structure": "a calculated one from the Alexandria database"}, "values": {"plasma_frequency_eV": 2.19, "rms_fermi_velocity_1e5_m_per_s": 1.94, "resistivity_times_mean_free_path_1e-16_ohm_m2": 22.1, "lowest_plasma_frequency_eV": 1.5, "highest_plasma_frequency_eV": 2.46, "resistivity_times_mean_free_path_along_best_axis_1e-16_ohm_m2": 18.6, "resistivity_times_mean_free_path_along_worst_axis_1e-16_ohm_m2": 35.5}, "ground_state": {"method": "r²SCAN", "program": "dft", "energy_above_hull_meV_per_atom": 91, "magnetic_order": "antiferromagnetic"}, "notes_on_the_results": {"notes": ["The plasma frequency is 2.46 eV in the ab plane and 1.50 along c, with a root mean square of 2.19. On their own k-mesh, these sums have 0.57 states per eV and atom at the Fermi level.", "The resistivity times λ is 18.6 × 10⁻¹⁶ Ω m² in the ab plane and 35.5 along c, with a harmonic mean of 22.1.", "The remaining notes are on the crystal's structure and ground state.", "Another structure of this formula, one from the Materials Project in space group P-3m1, lies 16 meV per atom below the crystal.", "A non-collinear magnetic order, of which none was calculated, is likely to be lower.", "In its magnetic order, a distortion strains the crystal by up to 0.2% and shifts atoms by up to 0.01 Å, which is averaged out in the structure that is given."]}, "run_times": {"this_property": ["r²SCAN single point with band energies, 6 runs (16 atoms, 1,568 k-points, spin-polarised): from 91 s (bands at 320 k-points) to 2.9 min (bands at 396 k-points) on 16 vCPUs, summing to 12 min.", "BoltzTraP2, band interpolation and Boltzmann transport, 3 runs (16 atoms, 14 bands): from 5 s (126 irreducible k-points) to 8 s (792 irreducible k-points) on 4 vCPUs (AMD EPYC), summing to 19 s.", "Together these used 3.2 vCPU-hours."]}}